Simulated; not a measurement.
{"formula": "Sr2MgNi4Ge3", "space_group": "P-4m2", "property": "optical response and colour of a metal", "method": {"name": "r²SCAN", "program": "dft", "known_error": "In our tests on 21 metals, its reflectance near 633 nm missed the measured one by 4 percentage points in the median, but by 19 to 28 in copper, TiN and AuAl₂, and in an earlier test by 38 in VN."}, "notes": ["The spectrum is that of independent particles, without local fields or spin–orbit coupling. The free electrons' damping isn't calculated, but taken as 0.1 eV. The transitions between bands are smeared by 0.1 eV, and their lifetimes, which would smooth peaks and dips, are left out.", "A reflectance is a flat surface's at normal incidence, and the colour is that of its mirror reflection in daylight. They and ε are means over polarisations. The film is free-standing and has that mean ε, and the sunlight is AM1.5G. The sphere is far smaller than the wavelength, and a value for a range is a mean over photon energy.", "The lowest plasmon is taken as the first energy at which ε₁ rises through zero with an ε₂ under 2, or under 5 if that zero is sharp. The strongest peak of energy loss can lie far higher. Over 8 eV ε₁ often grazes zero, so the plasmon can be many eV wide, and another zero could have counted. Its energy hasn't been tested against measurement."], "structure": {"cell": {"a": 4.201, "c": 10.024}, "sites": [["Sr", "2g", 0, 0.5, 0.2583], ["Mg", "1a", 0, 0, 0], ["Ni", "1c", 0.5, 0.5, 0.5], ["Ni", "1d", 0, 0, 0.5], ["Ni", "2g", 0, 0.5, 0.8605], ["Ge", "1b", 0.5, 0.5, 0], ["Ge", "2g", 0, 0.5, 0.6162]], "relaxed_in": "r²SCAN", "starting_structure": "a calculated one from the Alexandria database"}, "values": {"unscreened_plasma_energy_of_free_electrons_eV": 4.11, "least_unscreened_plasma_energy_over_polarisations_eV": 3.38, "polarisation_of_plasmon_and_onset": "across c", "lowest_plasmon_eV": 14.0, "interband_onset_eV": null, "reflectance_percent": {"450 nm": 44, "550 nm": 54, "633 nm": 62, "650 nm": 62}, "permittivity_at_633_nm": {"ε1": -6.6, "ε2": 12}, "interband_ε2": {"0.5 eV": 72, "0.75 eV": 36, "1 eV": 26, "1.25 eV": 19, "1.5 eV": 18, "2 eV": 12, "3 eV": 7.2, "5 eV": 5.4}, "plasmonic_quality_−ε1/ε2_at_633_nm": 0.54, "colour_CIELAB": {"L*": 79, "a*": 1, "b*": 12, "C*": 12}, "sunlight_absorbed_by_an_opaque_piece_percent": 39, "daylight_through_a_10_nm_film_percent": 39, "width_of_hyperbolic_range_eV": 0.0, "absorption_of_a_small_sphere_in_water_um2_per_um3": {"400 to 700 nm": 28, "700 to 1350 nm": 6.4}, "mean_interband_ε2_from_800_to_2500_nm": 30}, "ground_state": {"method": "r²SCAN", "program": "dft", "energy_above_hull_meV_per_atom": 86, "magnetic_order": "none"}, "notes_on_the_results": {"notes": ["The free electrons' plasma energy is 4.11 eV (4.4 across c and 3.4 along c). The plasmon is given for light polarised across c, where the crystal conducts best. That polarisation's ε₁ first rises through zero at 3.93 eV, but with an ε₂ of 5.6 that is too damped to count as a plasmon. The lowest zero that is sharp, or has little loss, is the plasmon at 14.00 eV.", "For light polarised across c, the ε₂ of the transitions between bands is already over 1 at 0.3 eV, the lowest energy that is looked at, so no onset is given. A clear window, in which it stays under 1 just above the plasmon, is looked for only where the plasmon lies under 5 eV.", "At 633 nm, by axis, ε is −4.7 + 15i across c and −10 + 7.5i along c. Depending on the polarisation, it reflects 56% across c and 73% along c, a contrast of 17 points.", "The absorption of a small sphere of it in water has no strong, clear peak between 0.5 and 5 eV, but rises to 68 μm² per μm³ by 5 eV. The sphere's plasmon needs ε₁ near −3.5 and a small ε₂.", "From 2.83 eV to 3.93 eV, ε₁ is negative for one polarisation and positive for another, and that is the widest of several such stretches. But to count as hyperbolic it has to be larger in size than ε₂ in both, and no such range is 0.05 eV wide. Within that stretch it comes nearest at 3.13 eV, where ε is −1.9 + 7.7i across c and 1.5 + 5.9i along c."]}, "run_times": {"this_property": ["r²SCAN single point with independent-particle optics (10 atoms, 300 k-points, 75-point k-mesh for the optics, 159 bands, k·p interpolation between the k-points): 2.0 min on 4 vCPUs (AMD EPYC)."]}}